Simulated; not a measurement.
{"material": "amorphous Nb₂O₅ on monolayer WSe₂", "family": "amorphous insulators on monolayer channels", "design": {"channel": "WSe2", "host": "Nb", "guest": null, "share": 0.5, "nitrogen": 0}, "what": "one periodic stack of amorphous Nb₂O₅ and monolayer WSe₂, with two interfaces", "formula": "Nb34W12H8O89Se24", "method": "A stack is periodic, with one perfect trigonal prismatic sheet of 12 formula units between the two faces of a film of the insulator. The film was melted and quenched alone by the learned potential PET-MAD, with every mass set to 25 u, and four hydrogens on each face, which extra anions balance (two H₂O in an oxide). Restraints kept it within 21 Å, the anions apart, and each hydrogen on an anion near its face. That potential, with D3's dispersion, laid the sheet on the film and set the stack's height. Then r²SCAN+rVV10 relaxed its atoms for up to about eight steps at Γ, and r²SCAN at one other k-point lined up the sheet and the film's middle by the potentials at their atoms. The insulator's edges are medians over 6 cells of the glass alone, which PET-MAD quenched and r²SCAN relaxed. They are from PBE0 with 1/ε∞ of exact exchange, in one snapshot of PET-MAD's zero-point and 300 K vibrations. The sheet is cut from the 2H crystal, as r²SCAN+rVV10 relaxes that. Its edges are the free sheet's in HSE06, each moved as spin–orbit coupling moves r²SCAN's. The code is our DFT code, but for the crystal, the spin–orbit shifts and the glass's ε∞, which are VASP's.", "check_against_measurements": {"summary": "This method failed its check, against 20 barriers for holes by photoemission on MoS₂ and WS₂ of one or more layers. A change of insulator was 1.31 eV off (root mean square), where 0.5 was allowed and predicting no change gives 1.28. The values were 1.0 eV off, and the worst, one each of TiO₂ and ZnO, 2.5 eV. Three changes of channel on silica were 0.95 eV off, against 0.57. Six conduction edges by internal photoemission were from 0.4 eV too low to 1.4 eV too high. These figures are from before hydrogen was tethered to the anions in the melt. The channel's gap, which the barrier for electrons subtracts, is unchecked, as are the density, the permittivity and the bonds.", "properties": {}}, "caveats": ["The barriers rest on the dipoles of the film's faces, which the potential and the assumed amount of hydrogen set, and the standard errors leave that out. The potential feels no long-range field, and nothing keeps a film unpolarised. So a stack's barriers are for the film's middle, between faces whose own can differ by 2 eV. An insulator that is grown on a sheet may meet it quite differently, and its screening of the sheet's gap isn't included.", "A stack has a gap if r²SCAN gives it over 0.3 eV at its one k-point. The others are averaged in, and the mean is unsound if they are the majority.", "By our own rule, a cell is partly crystallised if its cations' strongest Bragg peak is over half a perfect crystal's. Glassy ones have 0.15 to 0.4 of it, and some lie between.", "The hybrid's gaps of these glasses can miss those of real films by about 2 eV either way. Silica's is 9.9 eV against a measured 8.9 (Afanas'ev and Stesmans, 2000).", "The quick quench leaves defects in some films, such as molecules of water, or silicon with under four anions."], "this_stack": {"electron_barrier_ev": -0.874, "hole_barrier_ev": 4.379, "r2scan_gap_at_one_k_point_ev": 0.563}, "mean_of_all_stacks": {"electron_barrier_ev": -0.594, "hole_barrier_ev": 4.099, "percent_with_a_gap": 100.0}, "partly_crystallised": false, "strongest_bragg_peak_of_the_cations": 0.332, "closest_pair_across_without_hydrogen": {"atoms": "Se–O", "angstrom": 2.96}, "hydrogens_on_no_anion": 0, "oxygens_with_two_or_more_hydrogens": 3, "quench_ps": 14.1, "structure_from_learned_potential": {"lattice_angstrom": [[11.424, 0.0, 0.0], [-5.712, 9.894, 0.0], [0.0, 0.0, 24.017]], "sites_fractional": [["W", 0.1726, 0.6684, 0.0662], ["Se", 0.8404, 0.3347, 0.996], ["Se", 0.8392, 0.3352, 0.1353], ["W", 0.3393, 0.0015, 0.0662], ["Se", 0.007, 0.6693, 0.9964], ["Se", 0.0056, 0.6682, 0.1352], ["W", 0.1729, 0.1686, 0.0661], ["Se", 0.8388, 0.8344, 0.997], ["Se", 0.839, 0.8346, 0.1357], ["W", 0.3396, 0.5019, 0.0663], ["Se", 0.0063, 0.1685, 0.9972], ["Se", 0.0064, 0.1686, 0.1354], ["W", 0.5057, 0.8354, 0.0668], ["Se", 0.1729, 0.5017, 0.9971], ["Se", 0.1728, 0.5019, 0.1356], ["W", 0.5052, 0.3343, 0.0652], ["Se", 0.1724, 0.0013, 0.9972], ["Se", 0.1725, 0.0018, 0.1351], ["W", 0.6728, 0.6689, 0.0662], ["Se", 0.3387, 0.3352, 0.9966], ["Se", 0.3401, 0.3349, 0.1351], ["W", 0.8393, 0.0014, 0.0663], ["Se", 0.506, 0.6699, 0.9979], ["Se", 0.5062, 0.6682, 0.1359], ["W", 0.6735, 0.1686, 0.0655], ["Se", 0.3396, 0.835, 0.9969], ["Se", 0.3387, 0.8353, 0.1357], ["W", 0.8412, 0.5014, 0.0653], ["Se", 0.5058, 0.1676, 0.9962], ["Se", 0.5071, 0.1696, 0.1342], ["W", 0.0054, 0.8348, 0.0661], ["Se", 0.6732, 0.5018, 0.9971], ["Se", 0.6733, 0.4998, 0.1333], ["W", 0.0058, 0.3351, 0.0662], ["Se", 0.6728, 0.0006, 0.9968], ["Se", 0.673, 0.0028, 0.1355], ["O", 0.7641, 0.445, 0.7629], ["O", 0.6638, 0.9437, 0.3202], ["O", 0.6043, 0.5867, 0.4873], ["Nb", 0.1903, 0.8883, 0.5395], ["O", 0.3946, 0.4774, 0.4199], ["O", 0.3663, 0.722, 0.6699], ["Nb", 0.2709, 0.5393, 0.3469], ["Nb", 0.3601, 0.098, 0.2943], ["Nb", 0.1926, 0.3645, 0.629], ["O", 0.2285, 0.5285, 0.6005], ["O", 0.6264, 0.0738, 0.4169], ["Nb", 0.4406, 0.5416, 0.8266], ["O", 0.1558, 0.3408, 0.3241], ["O", 0.2171, 0.1958, 0.6305], ["O", 0.4181, 0.53, 0.3067], ["Nb", 0.5525, 0.0593, 0.6565], ["O", 0.5269, 0.5436, 0.8933], ["Nb", 0.9617, 0.1742, 0.7466], ["Nb", 0.0916, 0.8279, 0.3924], ["O", 0.3999, 0.4389, 0.6424], ["O", 0.8385, 0.0223, 0.4384], ["O", 0.5851, 0.4107, 0.6791], ["O", 0.9426, 0.0704, 0.3266], ["O", 0.6064, 0.213, 0.7273], ["O", 0.4477, 0.2953, 0.2584], ["O", 0.1021, 0.1309, 0.7622], ["O", 0.7004, 0.2246, 0.6307], ["O", 0.5861, 0.5112, 0.7863], ["O", 0.8383, 0.8169, 0.4979], ["O", 0.3657, 0.6332, 0.5068], ["Nb", 0.5273, 0.2245, 0.5189], ["O", 0.0432, 0.0571, 0.5329], ["O", 0.9456, 0.8809, 0.3918], ["O", 0.1491, 0.4809, 0.4157], ["O", 0.1659, 0.0921, 0.8714], ["O", 0.2722, 0.3297, 0.5188], ["O", 0.7658, 0.1891, 0.2869], ["Nb", 0.3115, 0.3052, 0.4513], ["Nb", 0.3925, 0.2536, 0.649], ["O", 0.2555, 0.7654, 0.5427], ["O", 0.781, 0.0218, 0.5576], ["O", 0.2085, 0.9743, 0.353], ["Nb", 0.8768, 0.4087, 0.473], ["O", 0.4137, 0.9525, 0.3277], ["O", 0.9952, 0.8706, 0.708], ["O", 0.11, 0.578, 0.7641], ["Nb", 0.9571, 0.7314, 0.6436], ["Nb", 0.8262, 0.5073, 0.3476], ["O", 0.2083, 0.6117, 0.3031], ["O", 0.5955, 0.1039, 0.5241], ["O", 0.406, 0.0876, 0.6509], ["O", 0.0465, 0.5262, 0.5034], ["Nb", 0.9699, 0.9848, 0.4616], ["O", 0.8899, 0.5265, 0.6549], ["O", 0.9823, 0.6841, 0.344], ["O", 0.4944, 0.2984, 0.5788], ["O", 0.1918, 0.1183, 0.2757], ["O", 0.6534, 0.4882, 0.3579], ["O", 0.3804, 0.6877, 0.4027], ["O", 0.4544, 0.2236, 0.8242], ["O", 0.9431, 0.6908, 0.5635], ["O", 0.3135, 0.3502, 0.8122], ["O", 0.688, 0.581, 0.5875], ["O", 0.7156, 0.3808, 0.5107], ["O", 0.0253, 0.3013, 0.8061], ["O", 0.3726, 0.2394, 0.7287], ["O", 0.1151, 0.746, 0.683], ["Nb", 0.929, 0.0426, 0.5941], ["O", 0.7902, 0.7911, 0.2866], ["O", 0.8543, 0.3888, 0.3942], ["O", 0.654, 0.7483, 0.3933], ["O", 0.7735, 0.5932, 0.8722], ["O", 0.5719, 0.9584, 0.7147], ["O", 0.4981, 0.9224, 0.6036], ["O", 0.0965, 0.896, 0.471], ["O", 0.871, 0.86, 0.621], ["O", 0.8643, 0.5947, 0.4527], ["Nb", 0.5248, 0.6748, 0.4493], ["O", 0.5357, 0.7374, 0.8081], ["O", 0.5902, 0.8526, 0.4837], ["Nb", 0.5523, 0.328, 0.7647], ["Nb", 0.6973, 0.0412, 0.4863], ["Nb", 0.5979, 0.5866, 0.6482], ["O", 0.9048, 0.007, 0.8803], ["Nb", 0.159, 0.792, 0.7571], ["Nb", 0.2522, 0.1525, 0.8032], ["Nb", 0.8034, 0.623, 0.8011], ["O", 0.8851, 0.2874, 0.7143], ["O", 0.0258, 0.2438, 0.598], ["Nb", 0.59, 0.0599, 0.3409], ["Nb", 0.7874, 0.6389, 0.5122], ["O", 0.5553, 0.2025, 0.323], ["O", 0.0006, 0.7117, 0.8001], ["O", 0.4527, 0.2608, 0.4568], ["O", 0.3441, 0.0518, 0.529], ["O", 0.3609, 0.5632, 0.747], ["O", 0.1319, 0.1545, 0.4223], ["O", 0.7849, 0.6653, 0.6896], ["Nb", 0.4869, 0.4136, 0.3153], ["Nb", 0.8301, 0.8661, 0.7131], ["O", 0.1263, 0.9013, 0.6062], ["Nb", 0.1768, 0.4716, 0.7794], ["Nb", 0.2214, 0.6257, 0.4651], ["Nb", 0.387, 0.718, 0.5943], ["Nb", 0.7858, 0.3614, 0.6902], ["O", 0.1381, 0.3544, 0.7038], ["Nb", 0.1309, 0.172, 0.335], ["O", 0.8032, 0.7855, 0.7872], ["O", 0.8239, 0.0103, 0.7691], ["Nb", 0.468, 0.7732, 0.742], ["O", 0.2301, 0.9764, 0.7761], ["O", 0.5227, 0.6788, 0.5973], ["O", 0.3443, 0.2671, 0.3573], ["O", 0.1935, 0.7576, 0.4273], ["O", 0.6327, 0.5547, 0.2514], ["Nb", 0.7866, 0.8867, 0.3421], ["O", 0.9099, 0.0594, 0.6752], ["O", 0.2762, 0.5416, 0.8477], ["O", 0.3517, 0.0224, 0.2319], ["O", 0.3327, 0.8031, 0.7729], ["O", 0.6274, 0.749, 0.696], ["O", 0.8509, 0.2413, 0.487], ["O", 0.8222, 0.4434, 0.2811], ["H", 0.794, 0.2861, 0.2813], ["H", 0.6955, 0.6514, 0.2629], ["H", 0.6884, 0.521, 0.236], ["H", 0.8438, 0.1773, 0.29], ["H", 0.6208, 0.5593, 0.8931], ["H", 0.8561, 0.9485, 0.8491], ["H", 0.0673, 0.055, 0.878], ["H", 0.9011, 0.0882, 0.8733]]}, "structure_after_r2scan": {"lattice_angstrom": [[11.424, 0.0, 0.0], [-5.712, 9.894, 0.0], [0.0, 0.0, 24.017]], "sites_fractional": [["W", 0.1738, 0.6704, 0.0678], ["Se", 0.841, 0.3369, 0.9972], ["Se", 0.84, 0.3364, 0.1371], ["W", 0.3401, 0.0031, 0.0677], ["Se", 0.0078, 0.6703, 0.9977], ["Se", 0.0066, 0.6695, 0.1373], ["W", 0.1732, 0.1706, 0.0673], ["Se", 0.8389, 0.8354, 0.9984], ["Se", 0.8399, 0.8367, 0.1375], ["W", 0.3399, 0.5034, 0.0675], ["Se", 0.0059, 0.17, 0.9981], ["Se", 0.0065, 0.1701, 0.1371], ["W", 0.5064, 0.8374, 0.0681], ["Se", 0.1733, 0.5037, 0.998], ["Se", 0.1734, 0.5032, 0.1373], ["W", 0.5048, 0.3353, 0.0667], ["Se", 0.1729, 0.0027, 0.9983], ["Se", 0.1725, 0.0035, 0.1367], ["W", 0.6727, 0.6711, 0.068], ["Se", 0.3391, 0.3369, 0.9972], ["Se", 0.3398, 0.3366, 0.1369], ["W", 0.8398, 0.0027, 0.0676], ["Se", 0.5062, 0.672, 0.9988], ["Se", 0.5056, 0.6702, 0.1376], ["W", 0.674, 0.1711, 0.0669], ["Se", 0.3402, 0.8367, 0.9981], ["Se", 0.3398, 0.8369, 0.1376], ["W", 0.8419, 0.503, 0.067], ["Se", 0.5059, 0.1691, 0.9973], ["Se", 0.5077, 0.1711, 0.1362], ["W", 0.0058, 0.8356, 0.0676], ["Se", 0.6736, 0.5037, 0.9987], ["Se", 0.6734, 0.5016, 0.1351], ["W", 0.0065, 0.337, 0.0675], ["Se", 0.6735, 0.0031, 0.998], ["Se", 0.6738, 0.0047, 0.1371], ["O", 0.7757, 0.4429, 0.7613], ["O", 0.6656, 0.958, 0.323], ["O", 0.6025, 0.5851, 0.4857], ["Nb", 0.2028, 0.8924, 0.5309], ["O", 0.3755, 0.4778, 0.4287], ["O", 0.3753, 0.7226, 0.6712], ["Nb", 0.2517, 0.5431, 0.3499], ["Nb", 0.3483, 0.1007, 0.2974], ["Nb", 0.2, 0.3601, 0.6212], ["O", 0.2323, 0.5295, 0.6036], ["O", 0.614, 0.0729, 0.4209], ["Nb", 0.4511, 0.5424, 0.8258], ["O", 0.1354, 0.3483, 0.3256], ["O", 0.2221, 0.1865, 0.6283], ["O", 0.4035, 0.5347, 0.3155], ["Nb", 0.5648, 0.0612, 0.6544], ["O", 0.5402, 0.5511, 0.8912], ["Nb", 0.9784, 0.1717, 0.7459], ["Nb", 0.0792, 0.8231, 0.3932], ["O", 0.4046, 0.4317, 0.6367], ["O", 0.8245, 0.0132, 0.4374], ["O", 0.5877, 0.4113, 0.6792], ["O", 0.9426, 0.0661, 0.3334], ["O", 0.6199, 0.2159, 0.7242], ["O", 0.4377, 0.3005, 0.2647], ["O", 0.1177, 0.1303, 0.757], ["O", 0.7167, 0.2242, 0.6303], ["O", 0.6, 0.5085, 0.7866], ["O", 0.8366, 0.8158, 0.4991], ["O", 0.3601, 0.6276, 0.5103], ["Nb", 0.5384, 0.2344, 0.5163], ["O", 0.0376, 0.06, 0.5323], ["O", 0.9353, 0.872, 0.3944], ["O", 0.1227, 0.4914, 0.4174], ["O", 0.1635, 0.0834, 0.8665], ["O", 0.2592, 0.3322, 0.5286], ["O", 0.7202, 0.1817, 0.2765], ["Nb", 0.2982, 0.3071, 0.459], ["Nb", 0.3956, 0.2471, 0.6481], ["O", 0.2636, 0.7652, 0.5444], ["O", 0.7752, 0.019, 0.5579], ["O", 0.1964, 0.9701, 0.3541], ["Nb", 0.8874, 0.4108, 0.4678], ["O", 0.4056, 0.9488, 0.3313], ["O", 0.0024, 0.8695, 0.7043], ["O", 0.1245, 0.5762, 0.7539], ["Nb", 0.965, 0.7283, 0.6407], ["Nb", 0.8171, 0.5075, 0.3448], ["O", 0.2029, 0.6293, 0.3072], ["O", 0.6067, 0.116, 0.5283], ["O", 0.4146, 0.084, 0.6506], ["O", 0.0443, 0.5281, 0.5084], ["Nb", 0.9667, 0.988, 0.4617], ["O", 0.9033, 0.529, 0.6544], ["O", 0.9824, 0.6804, 0.3434], ["O", 0.5093, 0.296, 0.5798], ["O", 0.1875, 0.1297, 0.2789], ["O", 0.6472, 0.4938, 0.3606], ["O", 0.3648, 0.6874, 0.4083], ["O", 0.4649, 0.2179, 0.8203], ["O", 0.9359, 0.6808, 0.562], ["O", 0.3293, 0.3472, 0.8122], ["O", 0.6847, 0.572, 0.5845], ["O", 0.7241, 0.3878, 0.5031], ["O", 0.0454, 0.306, 0.8016], ["O", 0.3797, 0.236, 0.727], ["O", 0.1296, 0.754, 0.6781], ["Nb", 0.9225, 0.0376, 0.5944], ["O", 0.7782, 0.7919, 0.2903], ["O", 0.8421, 0.3858, 0.39], ["O", 0.6391, 0.7498, 0.3952], ["O", 0.7944, 0.5903, 0.8711], ["O", 0.5847, 0.9613, 0.713], ["O", 0.5063, 0.92, 0.603], ["O", 0.0979, 0.9147, 0.4697], ["O", 0.8767, 0.8583, 0.6182], ["O", 0.8764, 0.6072, 0.4496], ["Nb", 0.5162, 0.672, 0.4527], ["O", 0.5493, 0.7394, 0.8065], ["O", 0.5794, 0.8514, 0.4874], ["Nb", 0.563, 0.3289, 0.7621], ["Nb", 0.6923, 0.0399, 0.4858], ["Nb", 0.6026, 0.5832, 0.6459], ["O", 0.9075, 0.9709, 0.8787], ["Nb", 0.1729, 0.7933, 0.7534], ["Nb", 0.2645, 0.1517, 0.8035], ["Nb", 0.8164, 0.6186, 0.8008], ["O", 0.9024, 0.2898, 0.7135], ["O", 0.0244, 0.2381, 0.5986], ["Nb", 0.5783, 0.0631, 0.3429], ["Nb", 0.7888, 0.6381, 0.509], ["O", 0.5377, 0.2043, 0.3317], ["O", 0.0141, 0.7082, 0.7944], ["O", 0.444, 0.2717, 0.4608], ["O", 0.3566, 0.0542, 0.5241], ["O", 0.3831, 0.561, 0.7441], ["O", 0.1206, 0.1619, 0.4264], ["O", 0.7925, 0.6639, 0.6854], ["Nb", 0.4786, 0.4215, 0.3199], ["Nb", 0.8373, 0.8625, 0.7129], ["O", 0.131, 0.8971, 0.5965], ["Nb", 0.1925, 0.4721, 0.7711], ["Nb", 0.2184, 0.6338, 0.4699], ["Nb", 0.3922, 0.7187, 0.5949], ["Nb", 0.8026, 0.3614, 0.6898], ["O", 0.154, 0.3502, 0.6987], ["Nb", 0.1274, 0.1864, 0.3375], ["O", 0.8127, 0.7804, 0.7855], ["O", 0.841, 0.0094, 0.7703], ["Nb", 0.4821, 0.7765, 0.7412], ["O", 0.2413, 0.9739, 0.7733], ["O", 0.5271, 0.6768, 0.5968], ["O", 0.3302, 0.2794, 0.3638], ["O", 0.1893, 0.7748, 0.4413], ["O", 0.6078, 0.5583, 0.255], ["Nb", 0.7777, 0.8904, 0.3452], ["O", 0.9061, 0.0531, 0.675], ["O", 0.2857, 0.5407, 0.8411], ["O", 0.3502, 0.0283, 0.2363], ["O", 0.3447, 0.8014, 0.7721], ["O", 0.638, 0.75, 0.6942], ["O", 0.853, 0.2416, 0.483], ["O", 0.8017, 0.4416, 0.2786], ["H", 0.7494, 0.2789, 0.2704], ["H", 0.6771, 0.6547, 0.2632], ["H", 0.6406, 0.5221, 0.226], ["H", 0.7917, 0.1642, 0.2656], ["H", 0.6287, 0.5622, 0.9007], ["H", 0.8609, 0.9222, 0.8453], ["H", 0.0644, 0.0369, 0.8761], ["H", 0.875, 0.0329, 0.8866]]}, "definitions": "The barrier for holes is the channel's valence edge less the insulator's, and that for electrons is the insulator's conduction edge less the channel's. By our own rule, the glass's valence edge passes over one filled level for every 20 anions, which in oxides usually puts it 0.2 to 0.7 eV under the highest, and with nitrogen can put it further. Its conduction edge passes over up to as many empty levels that are spread over fewer than ten atoms.", "run_times": ["r²SCAN and HSE06 on the channel in our DFT code, 2 runs (3 to 12 atoms): 24 to 45 s each on 16 vCPUs (AMD EPYC, Intel Xeon).", "melt, quench and vibrations of the glass with PET-MAD, 6 runs (98 atoms): 1,696 to 1,790 s each on 4 vCPUs (Intel Xeon).", "r²SCAN relaxation of the glass in our DFT code, 6 runs (98 atoms): 217 to 749 s each on 16 vCPUs (AMD EPYC, Intel Xeon).", "levels of the glass in our DFT code, once with HSE06 and twice with dielectric-dependent PBE0, 6 runs (98 atoms): 242 to 459 s each on 16 vCPUs (AMD EPYC).", "melt and quench of the film with PET-MAD, 16 runs (131 atoms): 1,383 to 2,954 s each on 4 vCPUs (AMD EPYC, Intel Xeon).", "relaxation of the sheet on the film with PET-MAD and D3, 16 runs (167 atoms): 386 to 960 s each on 4 vCPUs (AMD EPYC, Intel Xeon).", "r²SCAN+rVV10 relaxation of the stack in our DFT code, 16 runs (167 atoms): 91 to 175 s each on 16 vCPUs (AMD EPYC, Intel Xeon)."]}